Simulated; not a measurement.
{"formula": "Zr5AsP4", "space_group": "Immm", "property": "optical response and colour of a metal", "method": {"name": "r²SCAN", "program": "dft", "known_error": "In our tests on 21 metals, its reflectance near 633 nm missed the measured one by 4 percentage points in the median, but by 19 to 28 in copper, TiN and AuAl₂, and in an earlier test by 38 in VN."}, "notes": ["The spectrum is that of independent particles, without local fields or spin–orbit coupling. The free electrons' damping isn't calculated, but taken as 0.1 eV. The transitions between bands are smeared by 0.1 eV, and their lifetimes, which would smooth peaks and dips, are left out.", "A reflectance is a flat surface's at normal incidence, and the colour is that of its mirror reflection in daylight. They and ε are means over polarisations. The film is free-standing and has that mean ε, and the sunlight is AM1.5G. The sphere is far smaller than the wavelength, and a value for a range is a mean over photon energy. The dip is the lowest clear local minimum from 390 to 750 nm, and its place is only rough.", "The lowest plasmon is taken as the first energy at which ε₁ rises through zero with an ε₂ under 2, or under 5 if that zero is sharp. The strongest peak of energy loss can lie far higher. Over 8 eV ε₁ often grazes zero, so the plasmon can be many eV wide, and another zero could have counted. Its energy hasn't been tested against measurement."], "values": {"unscreened_plasma_energy_of_free_electrons_eV": 5.9, "least_unscreened_plasma_energy_over_polarisations_eV": 5.3, "polarisation_of_plasmon_and_onset": "along b", "lowest_plasmon_eV": 18.77, "interband_onset_eV": null, "reflectance_percent": {"450 nm": 40, "550 nm": 37, "633 nm": 39, "650 nm": 41}, "permittivity_at_633_nm": {"ε1": -0.32, "ε2": 7.8}, "dip_in_reflectance": {"wavelength_nm": 580, "reflectance_percent": 35}, "interband_ε2": {"0.5 eV": 51, "0.75 eV": 22, "1 eV": 15, "1.25 eV": 11, "1.5 eV": 8.4, "2 eV": 7.4, "3 eV": 12, "5 eV": 9.6}, "plasmonic_quality_−ε1/ε2_at_633_nm": 0.04, "colour_CIELAB": {"L*": 67, "a*": 1, "b*": -4, "C*": 4}, "sunlight_absorbed_by_an_opaque_piece_percent": 41, "daylight_through_a_10_nm_film_percent": 43, "width_of_hyperbolic_range_eV": 0.0, "absorption_of_a_small_sphere_in_water_um2_per_um3": {"400 to 700 nm": 20, "700 to 1350 nm": 8.7}, "mean_interband_ε2_from_800_to_2500_nm": 18}, "structure": {"cell": {"a": 3.761, "b": 5.329, "c": 18.839}, "sites": [["Zr", "2a", 0, 0, 0], ["Zr", "4i", 0, 0, 0.1999], ["Zr", "4i", 0, 0, 0.3942], ["As", "2d", 0.5, 0, 0.5], ["P", "4j", 0.5, 0, 0.0999], ["P", "4j", 0.5, 0, 0.2982]], "relaxed_in": "r²SCAN", "starting_structure": "a calculated one from the Alexandria database"}, "ground_state": {"method": "r²SCAN", "program": "dft", "energy_above_hull_meV_per_atom": 72, "magnetic_order": "none"}, "notes_on_the_results": {"notes": ["The free electrons' plasma energy is 5.90 eV (5.9 along a, 6.4 along b and 5.3 along c). The plasmon is given for light polarised along b, where the crystal conducts best. That polarisation's ε₁ first rises through zero at 1.98 eV, but with an ε₂ of 7.6 that is too damped to count as a plasmon. The lowest zero that is sharp, or has little loss, is the plasmon at 18.77 eV.", "Up to 8 eV, the mean ε₂ of the transitions between bands has local peaks of 12 at 2.9 eV and 9.7 at 6.9 eV. For light polarised along b, the ε₂ of the transitions between bands is already over 1 at 0.3 eV, the lowest energy that is looked at, so no onset is given. A clear window, in which it stays under 1 just above the plasmon, is looked for only where the plasmon lies under 5 eV.", "At 633 nm, depending on the polarisation, it reflects 38% along a, 39% along b and 40% along c, a contrast of 3 points by the unrounded values.", "Between 0.5 and 5 eV, a small sphere of it in water absorbs with its most prominent peak at 1.82 eV, where its cross-section for each volume is 25 μm² per μm³ and ε is −2.6 + 7.2i for the polarisation that absorbs most. By 5 eV that cross-section has risen further, to 44. The sphere's plasmon needs ε₁ near −3.5 and a small ε₂."]}, "run_times": {"this_property": ["r²SCAN single point with independent-particle optics (10 atoms, 336 k-points, 84-point k-mesh for the optics, 133 bands, k·p interpolation between the k-points): 3.0 min on 4 vCPUs (Intel Xeon)."]}}